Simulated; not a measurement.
{"formula": "SmCoGe2", "space_group": "Cmcm", "property": "orbital make-up of the electronic states", "method": {"name": "r²SCAN, with Löwdin's projections of the states", "program": "our DFT code", "known_error": "In our tests on 61 crystals, our DFT code and VASP agreed within 0.05 eV on a centre and 1 point on a share nine times in ten, but another choice of orbitals often changes a share by 10 to 60% of itself, and typically moves a centre by 0.1 eV, or by 0.3 for an early metal's d and 0.7 for a metal's p."}, "notes": ["Our DFT code projects the states on free atoms' orbitals, made orthogonal by Löwdin's method, and our own script averages over energy, so counts and shares are approximate.", "A shell's centre is the mean energy of the middle 80% of its filled states, over all its element's atoms, and its marks are the means around their 10% and 90% points. Its count includes its share of the bonds, so a formally empty shell has one too.", "Energies are from the Fermi level, and states are counted down to −12 eV, or −17 for Sm 5d, Ge 4s and Ge 4p. A shell may have gaps between its marks, so its centre is a mean and needn't be a level. Weight in a distant band can pull a mark far out, and the centre too.", "Densities of states are of both spins, and are converged to about 5%, except beside narrow peaks and in dips. Those at the Fermi level are averaged over about 0.1 eV, so beside a steep edge they take in its tail.", "The rest of the states lies in shells that aren't named, such as most elements' outer s, or in no orbital, as between the atoms. Most metals' empty p shells aren't projected on, so their neighbours' counts and shares take in part of that weight.", "The d shell of Sm is wide enough to take in part of the neighbours' states, so its weight in the filled states and at the Fermi level can be too high.", "The remaining notes are on the crystal's structure and ground state.", "Sm is calculated as trivalent, with its 4f electrons held in the core, so their moment and levels are left out. Its PAW file is pslibrary's, regenerated with an added f projector that was set by agreement with VASP."], "caution": "The crystal's structure or ground state is in some doubt; see the notes after the results.", "values": {"filled_shells": {"Sm 5d": {"electrons_per_atom": 2.2, "centre_eV": -2.7, "lower_mark_eV": -8.4, "upper_mark_eV": -0.4}, "Co 3d": {"electrons_per_atom": 8.0, "centre_eV": -1.53, "lower_mark_eV": -3.3, "upper_mark_eV": -0.5}, "Ge 4s": {"electrons_per_atom": 1.4, "centre_eV": -9.01, "lower_mark_eV": -11.0, "upper_mark_eV": -4.8}, "Ge 4p": {"electrons_per_atom": 2.8, "centre_eV": -3.28, "lower_mark_eV": -7.0, "upper_mark_eV": -1.0}}, "states_at_the_fermi_level_per_eV_per_atom": 0.44, "mean_states_per_eV_per_atom_in_ranges_from_the_fermi_level": {"−1.5 to 0 eV": 1.14, "−0.3 to 0 eV": 0.53, "0 to 0.3 eV": 0.44, "0 to 1.5 eV": 0.35}, "shares_at_the_fermi_level_percent": {"Co 3d": 44, "Sm 5d": 26, "Ge 4p": 22, "Ge 4s": 3, "the rest": 5}, "states_at_the_fermi_level_per_eV_per_atom_of_its_element": {"Sm 5d": 0.46, "Co 3d": 0.77, "Ge 4s": 0.029, "Ge 4p": 0.2}}, "structure": {"cell": {"a": 4.194, "b": 16.468, "c": 4.171}, "sites": [["Sm", "4c", 0, 0.1091, 0.25], ["Co", "4c", 0, 0.3176, 0.25], ["Ge", "4c", 0, 0.4547, 0.25], ["Ge", "4c", 0, 0.7497, 0.25]], "relaxed_in": "r²SCAN", "starting_structure": "a calculated one from the Materials Project"}, "ground_state": {"method": "r²SCAN", "program": "our DFT code", "energy_above_hull_meV_per_atom": 0, "magnetic_order_without_4f_moments": "none"}, "notes_on_the_results": {"notes": ["Within 1.5 eV of the Fermi level the density of states, per eV and atom and averaged over about 0.1 eV, is highest (1.87) at −1.15 eV. It stays above half of that from −1.58 to −0.48 eV, which reaches beyond those 1.5 eV. Within 1.5 eV of the Fermi level it is lowest (0.24) at +1.40 eV.", "The remaining notes are on the crystal's structure and ground state.", "Learned potentials relaxed some other structures of this formula and put them higher, and DFT didn't calculate them, so one may still be lower."]}, "run_times": {"this_property": ["Our DFT code, r²SCAN single point with density of states (8 atoms, 9×9×9 k-mesh, 16×16×16 k-mesh for the density of states): 40 s on 16 vCPUs (AMD EPYC)."]}}